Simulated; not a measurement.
{"formula": "TlInSe2", "space_group": "I4/mcm", "property": "the elastic constants, and the bulk, shear and Young's moduli, in HSE06", "method": {"name": "small strains in HSE06, starting from the crystal as relaxed in HSE06", "program": "dft", "run_in": "HSE06", "as_run": ["The DFT code strained the relaxed crystal in HSE06. Its stresses are corrected for a coarse k-mesh by runs of r²SCAN."], "by_quantity": ["bulk modulus: HSE06, Hill's mean"], "in_general": "The crystal is relaxed in HSE06, with D3 dispersion if its ground state is in HSE06+D3 or has layers, chains or molecules, and strained slightly along each independent direction, in its magnetic order. Each cell's atoms are relaxed on a coarse k-mesh, and r²SCAN's change of stress on a fine one corrects for that, except in magnetic, correlated or nearly gapless insulators. The moduli are Hill's means at 0 K. The DFT code relaxes the crystal and each strained cell's atoms, and gives the stresses. Our own scripts combine them and fit the constants."}, "notes": ["The DFT code strained the relaxed crystal in HSE06. Its stresses are corrected for a coarse k-mesh by runs of r²SCAN."], "structure": {"cell": {"a": 8.209, "c": 6.913}, "sites": [["Tl", "4a", 0, 0, 0.25], ["In", "4b", 0, 0.5, 0.25], ["Se", "8h", 0.1693, 0.6693, 0]], "relaxed_in": "HSE06", "starting_structure": "a measured one from the Crystallography Open Database"}, "values": {"bulk_modulus_in_HSE06_in_GPa": 25, "shear_modulus_in_HSE06_in_GPa": 12, "Young's_modulus_in_HSE06_in_GPa": 32}, "notes_on_the_results": {"notes": ["Elastic constants in GPa (atoms relaxed under strains of about 1%, x along a and y in the plane of a and b): C₁₁ = 38.1, C₁₂ = 14.6, C₁₃ = 11.9, C₃₃ = 77.3, C₄₄ = 9.4, C₆₆ = 9.8.", "A polycrystal, by Hill's mean: bulk modulus 24.6 GPa, shear modulus 12.4 GPa, Young's modulus 31.8 GPa, Poisson's ratio 0.28.", "Held at the hybrid's lattice and not its own, and with its atoms relaxed, r²SCAN gives a bulk modulus of 26.8 GPa and a shear modulus of 13.5 GPa."]}, "run_times": {"this_calculation": ["r²SCAN relaxation in a fixed cell for the elastic constants, 3 runs (8 atoms, 5×5×5 k-mesh): from 38 s (4 steps) to 64 s (5 steps) on 4 vCPUs (Intel Xeon), summing to 2.8 min.", "r²SCAN relaxation in a fixed cell for the elastic constants, 2 runs (8 atoms, 5×5×5 k-mesh): 16 s (5 steps) and 25 s (9 steps) on 16 vCPUs (AMD EPYC).", "HSE06 relaxation in a fixed cell for the elastic constants, 4 runs (8 atoms, 3×3×3 k-mesh, 3 steps): 60 s to 1.8 min each on 16 vCPUs (AMD EPYC), summing to 5.3 min.", "r²SCAN single point for the elastic constants, 8 runs (8 atoms): from 5 s (3×3×3 k-mesh) to 12 s (5×5×5 k-mesh) on 4 vCPUs (Intel Xeon), summing to 64 s.", "Together these used 1.9 vCPU-hours."]}}